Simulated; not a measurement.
{"formula": "MnAsO4·H2O", "space_group": "C2/c", "property": "infrared spectrum", "method": {"name": "r²SCAN+U (U = 1.7 eV on Mn), from the harmonic vibrations at Γ and the Born charges, with those charges from Berry phases, and with the electronic permittivity in HSE06", "program": "dft", "known_error": "In our tests of r²SCAN on 200 measured infrared and Raman lines of 41 crystals, half of the frequencies were within 1.6% and nine in ten within 7%, soft ones worst, but no intensity was compared with a measurement; none of those tests was on a magnet."}, "notes": ["In our tests HSE06's electronic permittivity was 5% below the measured one in MnO, and 7 to 25% below PBEsol+U's in four oxides.", "By symmetry, the optical modes are 11Ag + 13Bg, seen in Raman spectra alone; and 13Au + 14Bu, seen in infrared spectra alone.", "Only a few kinds of bond are examined in naming a mode's motion, so it may also stretch others.", "The lines are at their harmonic, transverse frequencies. Stability away from Γ wasn't calculated. Intensities are areas, averaged over directions and for a mole of the formula as it's written. A relative one has the largest as 100, and is null where symmetry forbids the line. Brackets give the direction of the field that is absorbed. Only the main shares of the kinetic energy are given.", "Harmonic stretches of bonds to H lie several per cent above the real ones.", "The remaining notes are on the crystal's structure and ground state.", "In our tests on oxides, the gap in r²SCAN with a U missed measured ones by 0.5 eV on average, and was about as often too wide as too narrow.", "r²SCAN+U can choose the wrong magnetic order, or give one to a crystal that really has none."], "structure": {"cell": {"a": 6.995, "b": 7.906, "c": 7.485, "beta": 111.78}, "sites": [["Mn", "4c", 0.25, 0.25, 0], ["H", "8f", 0.0827, 0.0324, 0.7004], ["As", "4e", 0, 0.4303, 0.25], ["O", "4e", 0, 0.8932, 0.25], ["O", "8f", 0.0278, 0.3089, 0.077], ["O", "8f", 0.2154, 0.4505, 0.8462]], "relaxed_in": "r²SCAN+U (U = 1.7 eV on Mn)", "starting_structure": "a calculated one from the Materials Project"}, "values": {"infrared_active_lines": 27, "strongest_line_cm-1": 3265, "its_intensity_km_per_mol": 2940, "total_intensity_km_per_mol": 9545, "highest_polar_longitudinal_frequency_cm-1": 3332, "lines": [{"frequency_cm-1": 84, "symmetry": "Bg", "relative_intensity": null, "raman_active": true, "kinetic_energy": "O 66%, As 32%"}, {"frequency_cm-1": 120, "symmetry": "Au (∥ b)", "relative_intensity": 0, "raman_active": false, "kinetic_energy": "O 54%, Mn 40%"}, {"frequency_cm-1": 122, "symmetry": "Bg", "relative_intensity": null, "raman_active": true, "kinetic_energy": "O 83%, As 17%", "motion": "turns AsO₄ groups"}, {"frequency_cm-1": 125, "symmetry": "Bu (⊥ b)", "relative_intensity": 0, "raman_active": false, "kinetic_energy": "O 61%, Mn 34%"}, {"frequency_cm-1": 138, "symmetry": "Ag", "relative_intensity": null, "raman_active": true, "kinetic_energy": "O 57%, As 43%", "motion": "shifts AsO₄ groups"}, {"frequency_cm-1": 182, "symmetry": "Bu (⊥ b)", "relative_intensity": 3, "raman_active": false, "kinetic_energy": "Mn 58%, O 34%"}, {"frequency_cm-1": 188, "symmetry": "Au (∥ b)", "relative_intensity": 0, "raman_active": false, "kinetic_energy": "Mn 50%, O 44%"}, {"frequency_cm-1": 205, "symmetry": "Bg", "relative_intensity": null, "raman_active": true, "kinetic_energy": "As 51%, O 46%", "motion": "shifts AsO₄ groups"}, {"frequency_cm-1": 228, "symmetry": "Ag", "relative_intensity": null, "raman_active": true, "kinetic_energy": "O 87%", "motion": "shifts H₂O groups"}, {"frequency_cm-1": 232, "symmetry": "Bu (⊥ b)", "relative_intensity": 2, "raman_active": false, "kinetic_energy": "O 86%", "motion": "turns AsO₄ groups"}, {"frequency_cm-1": 238, "symmetry": "Bu (⊥ b)", "relative_intensity": 2, "raman_active": false, "kinetic_energy": "O 71%", "motion": "shifts H₂O groups"}, {"frequency_cm-1": 254, "symmetry": "Bg", "relative_intensity": null, "raman_active": true, "kinetic_energy": "O 87%", "motion": "shifts H₂O groups"}, {"frequency_cm-1": 257, "symmetry": "Bg", "relative_intensity": null, "raman_active": true, "kinetic_energy": "O 91%"}, {"frequency_cm-1": 262, "symmetry": "Ag", "relative_intensity": null, "raman_active": true, "kinetic_energy": "O 83%"}, {"frequency_cm-1": 267, "symmetry": "Au (∥ b)", "relative_intensity": 8, "raman_active": false, "kinetic_energy": "O 65%, Mn 22%", "motion": "bends AsO₄ groups"}, {"frequency_cm-1": 268, "symmetry": "Bu (⊥ b)", "relative_intensity": 0, "raman_active": false, "kinetic_energy": "O 76%"}, {"frequency_cm-1": 280, "symmetry": "Au (∥ b)", "relative_intensity": 0, "raman_active": false, "kinetic_energy": "O 65%, Mn 30%"}, {"frequency_cm-1": 289, "symmetry": "Bu (⊥ b)", "relative_intensity": 5, "raman_active": false, "kinetic_energy": "O 42%, Mn 41%"}, {"frequency_cm-1": 297, "symmetry": "Bg", "relative_intensity": null, "raman_active": true, "kinetic_energy": "O 71%, As 23%", "motion": "shifts H₂O groups"}, {"frequency_cm-1": 313, "symmetry": "Ag", "relative_intensity": null, "raman_active": true, "kinetic_energy": "O 96%", "motion": "bends AsO₄ groups"}, {"frequency_cm-1": 320, "symmetry": "Au (∥ b)", "relative_intensity": 0, "raman_active": false, "kinetic_energy": "O 80%, Mn 17%", "motion": "bends AsO₄ groups"}, {"frequency_cm-1": 346, "symmetry": "Bu (⊥ b)", "relative_intensity": 7, "raman_active": false, "kinetic_energy": "O 47%, Mn 35%, As 16%"}, {"frequency_cm-1": 358, "symmetry": "Au (∥ b)", "relative_intensity": 3, "raman_active": false, "kinetic_energy": "Mn 59%, O 32%"}, {"frequency_cm-1": 413, "symmetry": "Ag", "relative_intensity": null, "raman_active": true, "kinetic_energy": "O 84%, As 16%", "motion": "bends AsO₄ groups"}, {"frequency_cm-1": 437, "symmetry": "Bg", "relative_intensity": null, "raman_active": true, "kinetic_energy": "O 73%, As 26%", "motion": "bends AsO₄ groups"}, {"frequency_cm-1": 463, "symmetry": "Bu (⊥ b)", "relative_intensity": 4, "raman_active": false, "kinetic_energy": "O 52%, Mn 28%, As 17%", "motion": "stretches Mn–O"}, {"frequency_cm-1": 482, "symmetry": "Ag", "relative_intensity": null, "raman_active": true, "kinetic_energy": "O 98%", "motion": "bends AsO₄ groups"}, {"frequency_cm-1": 494, "symmetry": "Bg", "relative_intensity": null, "raman_active": true, "kinetic_energy": "O 85%", "motion": "bends AsO₄ groups"}, {"frequency_cm-1": 497, "symmetry": "Au (∥ b)", "relative_intensity": 1, "raman_active": false, "kinetic_energy": "O 50%, Mn 36%"}, {"frequency_cm-1": 521, "symmetry": "Au (∥ b)", "relative_intensity": 9, "raman_active": false, "kinetic_energy": "O 81%, Mn 15%", "motion": "bends AsO₄ groups"}, {"frequency_cm-1": 534, "symmetry": "Bu (⊥ b)", "relative_intensity": 23, "raman_active": false, "kinetic_energy": "O 57%, Mn 28%", "motion": "stretches Mn–O"}, {"frequency_cm-1": 674, "symmetry": "Bu (⊥ b)", "relative_intensity": 8, "raman_active": false, "kinetic_energy": "H 83%", "motion": "turns H₂O groups"}, {"frequency_cm-1": 676, "symmetry": "Bg", "relative_intensity": null, "raman_active": true, "kinetic_energy": "H 84%", "motion": "turns H₂O groups"}, {"frequency_cm-1": 780, "symmetry": "Ag", "relative_intensity": null, "raman_active": true, "kinetic_energy": "O 84%, As 15%", "motion": "stretches As–O antisymmetrically"}, {"frequency_cm-1": 782, "symmetry": "Au (∥ b)", "relative_intensity": 36, "raman_active": false, "kinetic_energy": "O 83%, As 15%", "motion": "stretches As–O antisymmetrically"}, {"frequency_cm-1": 792, "symmetry": "Bg", "relative_intensity": null, "raman_active": true, "kinetic_energy": "O 81%, As 17%", "motion": "stretches As–O antisymmetrically"}, {"frequency_cm-1": 794, "symmetry": "Bu (⊥ b)", "relative_intensity": 31, "raman_active": false, "kinetic_energy": "O 84%", "motion": "stretches As–O antisymmetrically"}, {"frequency_cm-1": 823, "symmetry": "Bu (⊥ b)", "relative_intensity": 35, "raman_active": false, "kinetic_energy": "O 84%", "motion": "stretches As–O antisymmetrically"}, {"frequency_cm-1": 870, "symmetry": "Au (∥ b)", "relative_intensity": 1, "raman_active": false, "kinetic_energy": "O 56%, H 43%"}, {"frequency_cm-1": 879, "symmetry": "Ag", "relative_intensity": null, "raman_active": true, "kinetic_energy": "O 88%", "motion": "stretches As–O symmetrically"}, {"frequency_cm-1": 887, "symmetry": "Bg", "relative_intensity": null, "raman_active": true, "kinetic_energy": "O 66%, H 22%", "motion": "stretches As–O antisymmetrically"}, {"frequency_cm-1": 902, "symmetry": "Bu (⊥ b)", "relative_intensity": 11, "raman_active": false, "kinetic_energy": "H 88%", "motion": "turns H₂O groups"}, {"frequency_cm-1": 910, "symmetry": "Au (∥ b)", "relative_intensity": 0, "raman_active": false, "kinetic_energy": "H 53%, O 43%"}, {"frequency_cm-1": 940, "symmetry": "Ag", "relative_intensity": null, "raman_active": true, "kinetic_energy": "H 88%", "motion": "turns H₂O groups"}, {"frequency_cm-1": 945, "symmetry": "Bg", "relative_intensity": null, "raman_active": true, "kinetic_energy": "H 69%, O 28%", "motion": "turns H₂O groups"}, {"frequency_cm-1": 1608, "symmetry": "Ag", "relative_intensity": null, "raman_active": true, "kinetic_energy": "H 94%", "motion": "bends H₂O groups"}, {"frequency_cm-1": 1619, "symmetry": "Au (∥ b)", "relative_intensity": 1, "raman_active": false, "kinetic_energy": "H 94%", "motion": "bends H₂O groups"}, {"frequency_cm-1": 3260, "symmetry": "Ag", "relative_intensity": null, "raman_active": true, "kinetic_energy": "H 96%", "motion": "stretches O–H symmetrically"}, {"frequency_cm-1": 3265, "symmetry": "Bu (⊥ b)", "relative_intensity": 100, "raman_active": false, "kinetic_energy": "H 92%", "motion": "stretches O–H antisymmetrically"}, {"frequency_cm-1": 3270, "symmetry": "Au (∥ b)", "relative_intensity": 32, "raman_active": false, "kinetic_energy": "H 96%", "motion": "stretches O–H symmetrically"}, {"frequency_cm-1": 3271, "symmetry": "Bg", "relative_intensity": null, "raman_active": true, "kinetic_energy": "H 92%", "motion": "stretches O–H antisymmetrically"}]}, "ground_state": {"method": "r²SCAN+U", "program": "dft", "energy_above_hull_meV_per_atom": 0, "magnetic_order": "antiferromagnetic"}, "notes_on_the_results": {"notes": ["The Born charges, as means over directions and each element's atoms, are 3.42 for Mn, 0.68 for H, 4.12 for As and −1.78 for O. A line's dipole needn't follow from the mean Born charges, since their principal values run from 2.28 to 4.47 for Mn, from 0.26 to 1.45 for H and from −3.64 to −0.98 for O."]}, "run_times": {"this_property": ["r²SCAN+U finite-difference Γ-point phonons with their ground state (36 atoms, 40 k-points, spin-polarised): 8.7 min on 16 vCPUs (AMD EPYC).", "r²SCAN+U single point with Berry-phase polarisation, 28 runs (36 atoms, 80 k-points, spin-polarised): 18 s to 1.7 min each on 16 vCPUs, summing to 25 min.", "HSE06 single point (36 atoms, 16 k-points, spin-polarised): 5.8 min on 16 vCPUs (AMD EPYC).", "HSE06 DFPT permittivity and Born charges with their ground state (36 atoms, 16 k-points, further k-points of its own for the field's response, spin-polarised): 8.8 min on 32 vCPUs (AMD EPYC).", "Together these used 15 vCPU-hours."]}}